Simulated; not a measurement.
{"formula": "Ba2GaSn2", "space_group": "C2/m", "property": "band gap", "method": {"name": "HSE06, without phonons or spin–orbit coupling", "program": "dft", "known_error": "In our tests HSE06 closed several narrow gaps, of up to 0.3 eV, and an optical one of 0.75 eV. A zero can also be false where the real crystal has a lower symmetry."}, "values": {"band_gap_eV": 0.0, "band_gap_with_spin_orbit_eV": null}, "structure": {"cell": {"a": 12.956, "b": 4.971, "c": 11.916, "beta": 117.79}, "sites": [["Ba", "4i", 0.0001, 0, 0.1603], ["Ba", "4i", 0.1824, 0, 0.6106], ["Ga", "4i", 0.3045, 0, 0.156], ["Sn", "4i", 0.3221, 0, 0.9298], ["Sn", "4i", 0.4784, 0, 0.6153]], "relaxed_in": "r²SCAN", "starting_structure": "a calculated one from the Alexandria database"}, "ground_state": {"method": "r²SCAN", "program": "dft", "energy_above_hull_meV_per_atom": 57, "band_gap_eV": 0.0, "band_gap_with_spin_orbit_eV": 0.0, "magnetic_order": "none"}, "notes_on_the_results": {"notes": ["HSE06 with spin–orbit coupling wasn't run, since so plain a metal would have no gap with it either."]}, "run_times": {"this_property": ["HSE06 single point with band energies (10 atoms, 72 k-points, bands at 13 k-points): 33 s on 32 vCPUs (AMD EPYC)."]}}